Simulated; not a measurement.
{"formula": "RbAgO", "space_group": "I4/mmm", "property": "electronic permittivity and Born charges", "method": {"name": "HSE06 perturbation theory, with the ions held, on the structure from r²SCAN", "program": "dft", "known_error": "In our tests of HSE06 on 19 crystals without moments, the electronic permittivity was typically 2% from the measured one, and at worst 35% too low."}, "notes": ["The indices and the reflectance, at normal incidence, hold well below the gap and above the vibrations, and the polarisability is by Clausius and Mossotti's relation. A single permittivity is a mean over directions, and the single index and the reflectance follow from the mean electronic permittivity. The principal indices are listed lowest first, and the birefringence is their spread.", "Tensors have x along a and y in the plane of a and b, and a Born tensor is that of the atom at its site's listed position, with a row for each direction of the field.", "The structure's stability wasn't tested in HSE06.", "The remaining notes are on the crystal's structure and ground state.", "r²SCAN puts Cu's and Ag's filled d levels too high, so such a compound's gap is typically 0.8 to 1.5 eV too narrow, and can close."], "values": {"electronic_permittivity": 3.28, "refractive_index": 1.81, "principal_refractive_indices": [1.691, 1.869, 1.869], "birefringence": 0.178, "reflectance_below_the_gap": 0.083, "electronic_polarisability_Å3_per_formula_unit": 7.54, "electronic_permittivity_tensor": [[3.49, 0, 0], [0, 3.49, 0], [0, 0, 2.86]], "born_charges_e": [{"site": "Rb", "mean": 1.26, "tensor": [[1.01, 0, 0], [0, 1.39, 0], [0, 0, 1.38]]}, {"site": "Ag", "mean": 0.43, "tensor": [[0.76, -0.92, 0], [-0.92, 0.76, 0], [0, 0, -0.24]]}, {"site": "O", "mean": -1.69, "tensor": [[-1.92, 0, 0], [0, -1.99, 0], [0, 0, -1.14]]}]}, "structure": {"cell": {"a": 10.043, "c": 5.794}, "sites": [["Rb", "8i", 0.3144, 0, 0], ["Ag", "8h", 0.3549, 0.3549, 0], ["O", "8j", 0.2111, 0.5, 0]], "relaxed_in": "r²SCAN", "starting_structure": "a measured one from the Crystallography Open Database"}, "ground_state": {"method": "r²SCAN", "program": "dft", "energy_above_hull_meV_per_atom": 0, "magnetic_order": "none"}, "run_times": {"this_property": ["HSE06 single point (12 atoms, 3×3×3 k-mesh): 17 s on 16 vCPUs (AMD EPYC).", "HSE06 DFPT permittivity and Born charges with their ground state (12 atoms, 3×3×3 k-mesh, further k-points of its own for the field's response): 52 s on 32 vCPUs (AMD EPYC).", "Together these used 32 vCPU-minutes."]}}